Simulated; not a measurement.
{"formula": "Rb3(B12H12)I", "space_group": "R-3m", "property": "quasiparticle band gap", "method": {"name": "G₀W₀ from r²SCAN, without phonons or spin–orbit coupling, but for the values that name the coupling", "program": "dft", "known_error": "In our tests on 11 crystals to which it gave over 7 eV, G₀W₀ from r²SCAN missed the measured band gap by 0.45 eV on average and by up to 0.9, and was too wide in all five oxides and too narrow in three of four fluorides."}, "notes": ["For the gap with spin–orbit coupling, each band edge is moved as the coupling moves it in r²SCAN.", "Excitons absorb light below this gap: in our calculations on halides by 0.1 eV in a network with a narrow gap, as in PbI₂, and by 0.5 to 2.3 eV where the gap is wide or the complexes are separate, as in NaCl, LiF and Cs₂TiBr₆.", "The DFT code gives the quasiparticle levels, and our own scripts extrapolate them in plane waves and k-points and interpolate them onto a denser mesh of k-points.", "Coordinates of k are in the reciprocal axes of the conventional cell."], "caution": "Some of these results are doubtful; see the notes after them.", "values": {"band_gap_eV": 7.38, "gap_type": "indirect, but nearly direct", "valence_top_at": "zone-boundary point k = (0.5, 0, 0.5)", "conduction_bottom_at": "Γ", "least_direct_gap_eV": 7.41, "least_direct_gap_at": "Γ", "numerical_error_eV": 0.06, "quasiparticle_weight_at_valence_top": 0.82, "quasiparticle_weight_at_conduction_bottom": 0.86, "gap_between_the_same_states_in_r²SCAN_eV": 5.2, "gap_between_the_same_states_with_bare_exchange_eV": 12.1, "band_gap_with_spin_orbit_eV": 7.13, "least_direct_gap_with_spin_orbit_eV": 7.17}, "structure": {"cell": {"a": 10.404, "c": 11.502}, "sites": [["Rb", "9d", 0.5, 0, 0.5], ["B", "18h", 0.0568, 0.9432, 0.3832], ["B", "18h", 0.0921, 0.9079, 0.5277], ["H", "18h", 0.0972, 0.9028, 0.3006], ["H", "18h", 0.1574, 0.8426, 0.5482], ["I", "3a", 0, 0, 0]], "relaxed_in": "r²SCAN", "starting_structure": "a calculated one from the Materials Project"}, "ground_state": {"method": "r²SCAN", "program": "dft", "energy_above_hull_meV_per_atom": 2, "band_gap_eV": 5.2, "band_gap_with_spin_orbit_eV": 4.96, "magnetic_order": "none"}, "notes_on_the_results": {"notes": ["Other k-points, in another valley or along a flat band, lie so near an edge in energy that whether the gap is direct is too close to tell. Taken at face value, the valence band is 0.03 eV lower at Γ than at the zone-boundary point k = (0.5, 0, 0.5).", "On 16 k-points, with the screening and the empty bands cut off at 100 eV, G₀W₀'s gap is an unconverged 7.22 eV. Extrapolating the mesh, from 8 and 16 points, changes that by −0.01 eV. Extrapolating the basis, by runs with harder PAW files and cutoffs of up to 260 eV on a coarser mesh, and by a remainder that is fitted to higher cutoffs in small cells, changes it by +0.18 eV. The numerical error is about ±0.06 eV, mostly from the basis."]}, "run_times": {"this_property": ["G₀W₀@r²SCAN quasiparticle energies with their ground state, 4 runs (28 atoms): from 18 s (4 k-points, 862 bands, 100 eV screening cutoff) to 40 s (16 k-points, 862 bands, 100 eV screening cutoff) on 4 vCPUs (Intel Xeon), summing to 1.9 min.", "G₀W₀@r²SCAN quasiparticle energies with their ground state (28 atoms, 4 k-points, 1,776 bands, 165 eV screening cutoff): 35 s on 16 vCPUs (Intel Xeon).", "G₀W₀@r²SCAN quasiparticle energies with their ground state (28 atoms, 4 k-points, 3,468 bands, 260 eV screening cutoff): 42 s on 60 vCPUs (Intel Xeon).", "r²SCAN single point with band energies (28 atoms, 32 k-points, bands at 2 k-points): 9 s on 4 vCPUs (Intel Xeon).", "r²SCAN+SOC single point with band energies (28 atoms, 32 k-points, with a search for the band edges over many further k-points): 10 s on 16 vCPUs (Intel Xeon).", "Together these used 62 vCPU-minutes."]}}